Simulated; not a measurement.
{"material": "BaPb3", "space_group": "R-3m (166)", "method": "Plane-wave PAW DFT in our DFT code, on a perfect, fully ordered crystal, which may really be disordered, or stable only at another pressure or temperature. The main method, r²SCAN, relaxed it at 0 K within its space group, and searched its primitive cell for a lower electronic or magnetic state. Its Fermi surface is in r²SCAN, PBEsol, LAK (the meta-GGA of Lebeda, Aschebrock and Kümmel), HSE06 and r²SCAN with spin–orbit coupling, all from that structure and any moments, with no further search. Spin–orbit coupling is left out unless it's named. The interpolated bands were cut into sheets at a row of energies, for a thermal mean at 295 K, and Chambers's formula was summed over the electrons' semiclassical orbits on them, without magnetic breakdown. Except in any section on phonons, the scattering isn't calculated. Every state is assumed to have either the same mean free path λ or the same relaxation time, whose size then cancels from the weak-field Hall coefficient. In r²SCAN, PBEsol, LAK, HSE06 and r²SCAN with spin–orbit coupling the sheets are the program's coarser ones, since the run with the usual ones failed. The Hall tensors for assumed scattering in r²SCAN, PBEsol, LAK, HSE06 and r²SCAN with spin–orbit coupling, at 295 K, and any bands' parts of them, come instead from further runs, in which our own code summed the weak-field limit of Chambers's formula over the sheets' triangles, with no orbits. Those sheets were cut at the usual accuracy.", "definitions": "The Hall tensor R is that of E = (R B) × J, and is negative for electrons. Its mean is a third of its trace. The Hall density is 1/|eR|, from that mean, and counts the carriers only for a single round pocket. ρλ is the resistivity times an equal path, and its mean is that of the mean conductivity. The Hall mobility is the size of the mean R over the mean resistivity, so in an anisotropic metal it mixes directions. It's left out where the anisotropy is extreme, or puts it above the mobility for every choice of axes. The ballistic conductance is per area of the named plane. x lies along a, y in the plane of a and b, and z at right angles to both.", "tests": "Our tests, as shares of a Hall tensor's largest component (or of 0.5e-10 m³/C, if that is more), for assumed scattering: in the main method, finer meshes and sheets moved about 4,000 metals' tensors at 0 K by a median 0.3%, about one in 100 by over 10%, and the worst by 56%. Our own sum over the triangles stands in for the orbits where the usual sheets failed, where ρλ differs over tenfold between directions, or where the tensors at 0 and 295 K lie very far apart. In PBEsol, VASP with BoltzTraP2 repeated 131 cells of up to 8 atoms within a median 2.5% for equal paths and 5% for equal times, though a tenth were over about 20% off, and the worst 73%. The finer settings moved the mean transverse magnetoresistance at 100 T nm by a median 0.3% of itself and up to 20%, where it's over 0.001%. HSE06's k-mesh is twice as coarse as the others', and neither it nor the phonons' meshes were tested.", "lab_check": "Our Hall coefficients missed their lab check, which was fixed beforehand for equal paths. In 15 nonmagnetic compounds at room temperature, two of them silicides and none an aluminide, the main method's differed from the measured ones by a median 59%, with one sign wrong, and 5 of 14 elements' signs were wrong too. For equal times the compounds' differed by 57%, with no sign wrong. With the phonons' own scattering they differed by 39%, with no sign wrong, in the 14 that gave a value. Most of the measurements are of films or were read off figures, and three doubtful ones were left out. Other studies of three of our worst misses, which we looked for only afterwards, differ from those used by up to tenfold and lie nearer to ours, so these figures may overstate our errors up to twofold.", "series": ["The Ba–Pb system: Hall coefficients"], "doubts": ["Some of these results are doubtful; see the notes after them."], "with_the_phonons'_scattering": "Its phonons weren't calculated, so its stability is unchecked too.", "Hall_coefficient_at_295_K_for_assumed_scattering_1e-10_m3_C": {"r²SCAN": {"equal_mean_free_paths": {"field along a": 3.72, "field along c": 6.41, "mean": 4.62}, "equal_relaxation_times": {"field along a": 2.38, "field along c": 1.39, "mean": 2.05}}, "PBEsol": {"equal_mean_free_paths": {"field along a": 5.04, "field along c": 4.55, "mean": 4.88}, "equal_relaxation_times": {"field along a": 4.14, "field along c": 0.686, "mean": 2.99}}, "LAK": {"equal_mean_free_paths": {"field along a": 3.55, "field along c": 6.33, "mean": 4.47}, "equal_relaxation_times": {"field along a": 2.06, "field along c": 1.46, "mean": 1.86}}, "HSE06": {"equal_mean_free_paths": {"field along a": 4.32, "field along c": 5.59, "mean": 4.75}, "equal_relaxation_times": {"field along a": 2.83, "field along c": 1.37, "mean": 2.34}}, "r²SCAN with spin–orbit coupling": {"equal_mean_free_paths": {"field along a": -4.87, "field along c": -4.04, "mean": -4.59}, "equal_relaxation_times": {"field along a": 0.199, "field along c": -1.26, "mean": -0.288}}}, "its_mean_for_equal_paths": {"sign": "The methods disagree on its sign.", "range_across_methods_1e-10_m3_C": 9.47, "as_percent_of_their_mean_size": 200.0}, "from_that_mean": {"r²SCAN": {"sign": "as of holes", "Hall_density_1e22_per_cm3": 1.35, "Hall_density_per_atom": 0.463, "Hall_mobility_for_each_nm_of_path_cm2_V_s": 2.14}, "PBEsol": {"sign": "as of holes", "Hall_density_1e22_per_cm3": 1.28, "Hall_density_per_atom": 0.439, "Hall_mobility_for_each_nm_of_path_cm2_V_s": 2.29}, "LAK": {"sign": "as of holes", "Hall_density_1e22_per_cm3": 1.39, "Hall_density_per_atom": 0.478, "Hall_mobility_for_each_nm_of_path_cm2_V_s": 2.06}, "HSE06": {"sign": "as of holes", "Hall_density_1e22_per_cm3": 1.32, "Hall_density_per_atom": 0.451, "Hall_mobility_for_each_nm_of_path_cm2_V_s": 2.19}, "r²SCAN with spin–orbit coupling": {"sign": "as of electrons", "Hall_density_1e22_per_cm3": 1.36, "Hall_density_per_atom": 0.466, "Hall_mobility_for_each_nm_of_path_cm2_V_s": 1.42}}, "by_band_in_r²SCAN_for_equal_paths": {"about": "The bands near the Fermi level, upwards in energy, but for those with next to no part. Two that a screw axis sticks together on a face of the zone count as one.", "bands": [{"percent_of_the_conductivity": 6.7, "part_of_the_mean_Hall_coefficient_1e-10_m3_C": 1.22}, {"percent_of_the_conductivity": 40.3, "part_of_the_mean_Hall_coefficient_1e-10_m3_C": 13.5}, {"percent_of_the_conductivity": 52.9, "part_of_the_mean_Hall_coefficient_1e-10_m3_C": -9.93}, {"percent_of_the_conductivity": 0.1, "part_of_the_mean_Hall_coefficient_1e-10_m3_C": -0.128}]}, "magnetoresistance": {"about": "The rise of the resistivity in a field, in % and to no finer than 0.001, for equal paths. It depends only on the field times the path. A mean is over fields and currents along x, y and z. These values have no lab check.", "transverse_mean": {"r²SCAN": {"100 T nm": 7.2, "1000 T nm": 130.0}, "PBEsol": {"100 T nm": 7.5, "1000 T nm": 140.0}, "LAK": {"100 T nm": 7.1, "1000 T nm": 130.0}, "HSE06": {"100 T nm": 7.5, "1000 T nm": 130.0}, "r²SCAN with spin–orbit coupling": {"100 T nm": 3.5, "1000 T nm": 91.0}}, "longitudinal_mean": {"r²SCAN": {"100 T nm": 3.8, "1000 T nm": 47.0}, "PBEsol": {"100 T nm": 3.8, "1000 T nm": 48.0}, "LAK": {"100 T nm": 3.8, "1000 T nm": 46.0}, "HSE06": {"100 T nm": 3.9, "1000 T nm": 47.0}, "r²SCAN with spin–orbit coupling": {"100 T nm": 1.8, "1000 T nm": 32.0}}, "in_r²SCAN_at_100_T_nm": {"field along x": {"current along x": 4.8, "current along y": 8.8, "current along z": 8.7}, "field along y": {"current along x": 8.8, "current along y": 4.6, "current along z": 8.6}, "field along z": {"current along x": 4.3, "current along y": 4.3, "current along z": 2.0}}}, "Fermi_surface": {"r²SCAN": {"rho_lambda_1e-16_ohm_m2": {"along a": 34.1, "along c": 12.4, "mean": 21.6}, "mean_speed_1e5_m_s": 7.18, "ballistic_conductance_1e15_S_m2": {"(0001)": 0.49, "(10-10)": 0.264, "(11-20)": 0.26, "(10-11)": 0.273}}, "PBEsol": {"rho_lambda_1e-16_ohm_m2": {"along a": 32.5, "along c": 12.7, "mean": 21.3}, "mean_speed_1e5_m_s": 6.73, "ballistic_conductance_1e15_S_m2": {"(0001)": 0.485, "(10-10)": 0.273, "(11-20)": 0.268, "(10-11)": 0.281}}, "LAK": {"rho_lambda_1e-16_ohm_m2": {"along a": 34.3, "along c": 12.5, "mean": 21.7}, "mean_speed_1e5_m_s": 7.2, "ballistic_conductance_1e15_S_m2": {"(0001)": 0.485, "(10-10)": 0.262, "(11-20)": 0.258, "(10-11)": 0.272}}, "HSE06": {"rho_lambda_1e-16_ohm_m2": {"along a": 33.6, "along c": 12.7, "mean": 21.7}, "mean_speed_1e5_m_s": 7.77, "ballistic_conductance_1e15_S_m2": {"(0001)": 0.482, "(10-10)": 0.266, "(11-20)": 0.262, "(10-11)": 0.274}}, "r²SCAN with spin–orbit coupling": {"rho_lambda_1e-16_ohm_m2": {"along a": 41.7, "along c": 22.3, "mean": 32.3}, "mean_speed_1e5_m_s": 5.16, "ballistic_conductance_1e15_S_m2": {"(0001)": 0.292, "(10-10)": 0.199, "(11-20)": 0.197, "(10-11)": 0.204}}}, "at_0_K": {"Hall_coefficient_1e-10_m3_C": {"r²SCAN": {"equal_mean_free_paths": {"field along a": 5.95, "field along c": 5.85, "mean": 5.91}, "equal_relaxation_times": {"field along a": 2.31, "field along c": 1.01, "mean": 1.88}}}, "largest_change_of_a_component_with_finer_meshes_and_sheets_in_r²SCAN": {"equal_mean_free_paths": {"1e-10_m3_C": 0.028, "percent_of_the_largest_component": 0.5}, "equal_relaxation_times": {"1e-10_m3_C": 0.062, "percent_of_the_largest_component": 2.7}}}, "copper_calculated_likewise": {"Hall_coefficient_at_295_K_1e-10_m3_C": {"with_the_phonons'_scattering": {"r²SCAN": -0.399, "PBEsol": -0.389, "RPBE": -0.477}, "equal_mean_free_paths": {"r²SCAN": -0.357, "PBEsol": -0.358, "LAK": -0.35, "HSE06": -0.375}, "equal_relaxation_times": {"r²SCAN": -0.452, "PBEsol": -0.453, "LAK": -0.444, "HSE06": -0.472}}, "transverse_magnetoresistance_at_100_T_nm_percent": {"r²SCAN": 0.027, "PBEsol": 0.027, "LAK": 0.027, "HSE06": 0.028}}, "structure_in_r²SCAN": {"conventional_cell": {"lengths_A": [7.4212, 7.4212, 25.8671], "angles_deg": [90.0, 90.0, 120.0]}, "primitive_vectors_A": [[3.7106, 2.1423, 8.6224], [-3.7106, 2.1423, 8.6224], [0.0, -4.2846, 8.6224]], "fractional_sites": [["Ba", 0.0, 0.0, 0.0], ["Ba", 0.2165, 0.2165, 0.2165], ["Ba", 0.7835, 0.7835, 0.7835], ["Pb", 0.5, 0.5, 0.0], ["Pb", 0.0, 0.5, 0.5], ["Pb", 0.5, 0.0, 0.5], ["Pb", 0.6999, 0.2709, 0.6999], ["Pb", 0.6999, 0.6999, 0.2709], ["Pb", 0.2709, 0.6999, 0.6999], ["Pb", 0.3001, 0.7291, 0.3001], ["Pb", 0.7291, 0.3001, 0.3001], ["Pb", 0.3001, 0.3001, 0.7291]]}, "notes_on_the_results": {"doubts": ["In HSE06 the program warned of a possible lower state, with a gap or unpaired spins, though true metals can get that warning too. None was searched for.", "In r²SCAN its bands' parts of the mean Hall coefficient for equal paths nearly cancel, so unequal scattering could change even its sign.", "In r²SCAN its ρλ differs 2.7-fold between directions, so a polycrystal's Hall coefficient can lie far from this mean."]}, "run_times": ["r²SCAN relaxation of the crystal, with a search for lower electronic states, in our DFT code (12 atoms): 373 s on 32 vCPUs (Intel Xeon).", "r²SCAN Fermi sheets at 295 K, with their orbits in a magnetic field, in our DFT code, in which at least one calculation stopped for want of memory: 110 s on 16 vCPUs (Intel Xeon).", "r²SCAN Fermi sheets at 295 K, with their orbits in a magnetic field, in our DFT code (12 atoms): 99 s on 16 vCPUs (AMD EPYC).", "r²SCAN Fermi sheets at 0 K, with their orbits in a magnetic field, in our DFT code, 2 runs (12 atoms): 150 to 260 s each on 16 vCPUs (Intel Xeon).", "PBEsol Fermi sheets at 295 K, with their orbits in a magnetic field, in our DFT code, in which at least one calculation stopped for want of memory: 56 s on 16 vCPUs (AMD EPYC).", "PBEsol Fermi sheets at 295 K, with their orbits in a magnetic field, in our DFT code (12 atoms): 137 s on 16 vCPUs (Intel Xeon).", "LAK Fermi sheets at 295 K, with their orbits in a magnetic field, in our DFT code, in which at least one calculation stopped for want of memory: 72 s on 16 vCPUs (AMD EPYC).", "LAK Fermi sheets at 295 K, with their orbits in a magnetic field, in our DFT code (12 atoms): 116 s on 16 vCPUs (AMD EPYC).", "HSE06 Fermi sheets at 295 K, with their orbits in a magnetic field, in our DFT code, in which at least one calculation stopped for want of memory: 156 s on 16 vCPUs (Intel Xeon).", "HSE06 Fermi sheets at 295 K, with their orbits in a magnetic field, in our DFT code (12 atoms): 241 s on 16 vCPUs (Intel Xeon).", "r²SCAN with spin–orbit coupling Fermi sheets at 295 K, with their orbits in a magnetic field, in our DFT code, in which at least one calculation stopped for want of memory: 252 s on 16 vCPUs (Intel Xeon).", "r²SCAN with spin–orbit coupling Fermi sheets at 295 K, with their orbits in a magnetic field, in our DFT code (12 atoms): 72 s on 16 vCPUs (AMD EPYC).", "r²SCAN Fermi sheets at 295 K, for the sum over their triangles, in our DFT code (12 atoms): 565 s on 16 vCPUs (AMD EPYC).", "PBEsol Fermi sheets at 295 K, for the sum over their triangles, in our DFT code, 2 runs (12 atoms): 86 to 846 s each on 16 vCPUs (Intel Xeon).", "LAK Fermi sheets at 295 K, for the sum over their triangles, in our DFT code, 2 runs (12 atoms): 173 to 747 s each on 16 vCPUs (AMD EPYC, Intel Xeon).", "HSE06 Fermi sheets at 295 K, for the sum over their triangles, in our DFT code, 2 runs (12 atoms): 161 to 1,260 s each on 16 vCPUs (AMD EPYC).", "r²SCAN with spin–orbit coupling Fermi sheets at 295 K, for the sum over their triangles, in our DFT code, 2 runs (12 atoms): 112 to 1,378 s each on 16 vCPUs (AMD EPYC, Intel Xeon)."]}